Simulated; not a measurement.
{"formula": "U2O2IBr", "space_group": "P4mm", "property": "orbital make-up of the electronic states", "method": {"name": "r²SCAN+rVV10, with Löwdin's projections of the states", "program": "our DFT code", "known_error": "In our tests on 61 crystals, our DFT code and VASP agreed within 0.05 eV on a centre and 1 point on a share nine times in ten, but another choice of orbitals often changes a share by 10 to 60% of itself, and typically moves a centre by 0.1 eV, or by 0.3 for an early metal's d and 0.7 for a metal's p."}, "notes": ["Our DFT code projects the states on free atoms' orbitals, made orthogonal by Löwdin's method, and our own script averages over energy, so counts and shares are approximate.", "A shell's centre is the mean energy of the middle 80% of its filled states, over all its element's atoms, and its marks are the means around their 10% and 90% points. Its count includes its share of the bonds, so a formally empty shell has one too.", "What a shell has below the lowest energy that is counted, as in the 2s bands of N, O and F, is left out, so its count can be short.", "Energies are from the valence-band top, and states are counted down to −12 eV. A shell may have gaps between its marks, so its centre is a mean and needn't be a level. Weight in a distant band can pull a mark far out, and the centre too.", "In reality the 5f states of U are much changed by spin–orbit coupling and by correlation, which are left out, so their figures are only a rough guide.", "The shares of the highest filled and the lowest empty state are means over any states that are degenerate with them. Those within 0.3 eV can differ, since a flatter band nearby can outweigh that state.", "The rest of the states lies in shells that aren't named, such as most elements' outer s, or in no orbital, as between the atoms. Most metals' empty p shells aren't projected on, so their neighbours' counts and shares take in part of that weight.", "The d shell of U is wide enough to take in part of the neighbours' states, so its weight in the filled states can be too high.", "These states are calculated without spin–orbit coupling, which would split Br 4p and I 5p.", "The remaining notes are on the crystal's structure and ground state.", "A partly filled 5f shell has several states in r²SCAN, and a calculation can end in one that is up to 0.1 eV per atom above the lowest, with another gap and another ranking of the magnetic orders.", "The ground state's moments on uranium are the spins alone, without the orbital moments that spin–orbit coupling brings. The real moments on uranium, and their order, may be quite different, or they may vanish.", "r²SCAN puts the filled 5f levels of uranium too high and the empty ones too low, so the real gap may be much wider than r²SCAN's, as it was by 1.5 to 2 eV in our tests of three dioxides.", "With spin–orbit coupling a gap in r²SCAN+rVV10 is usually too narrow, so it needn't be nearer the real one than the gap without.", "r²SCAN+rVV10 can choose the wrong magnetic order, or give one to a crystal that really has none."], "caution": "The crystal's structure or ground state is in some doubt; see the notes after the results.", "structure": {"cell": {"a": 4.016, "c": 8.438}, "sites": [["U", "1a", 0, 0, 0], ["U", "1b", 0.5, 0.5, 0.2957], ["O", "2c", 0.5, 0, 0.1494], ["I", "1a", 0, 0, 0.5094], ["Br", "1b", 0.5, 0.5, 0.8262]], "relaxed_in": "r²SCAN+rVV10", "starting_structure": "a calculated one from the Open Quantum Materials Database"}, "values": {"filled_shells": {"U 6d": {"electrons_per_atom": 1.4, "centre_eV": -5.72, "lower_mark_eV": -7.0, "upper_mark_eV": -1.7}, "U 5f": {"electrons_per_atom": 3.2, "centre_eV": -0.48, "lower_mark_eV": -3.8, "upper_mark_eV": -0.1}, "O 2p": {"electrons_per_atom": 4.7, "centre_eV": -5.87, "lower_mark_eV": -6.9, "upper_mark_eV": -4.6}, "I 5p": {"electrons_per_atom": 5.2, "centre_eV": -4.39, "lower_mark_eV": -5.9, "upper_mark_eV": -3.5}, "Br 4p": {"electrons_per_atom": 5.3, "centre_eV": -5.07, "lower_mark_eV": -6.4, "upper_mark_eV": -4.1}}, "shares_within_0.3_eV_of_the_valence_band_top_percent": {"U 5f": 89, "U 6d": 6, "O 2p": 2, "I 5p": 1, "Br 4p": 1, "the rest": 1}, "shares_within_0.3_eV_of_the_conduction_band_bottom_percent": {"U 5f": 81, "U 6d": 13, "O 2p": 1, "I 5p": 1, "the rest": 4}, "shares_of_the_highest_filled_state_percent": {"U 5f": 86, "U 6d": 7, "O 2p": 3, "Br 4p": 2, "I 5p": 2, "the rest": 1}, "shares_of_the_lowest_empty_state_percent": {"U 6d": 40, "U 5f": 20, "O 2p": 4, "I 5p": 1, "the rest": 35}}, "ground_state": {"method": "r²SCAN+rVV10", "program": "our DFT code", "energy_above_hull_meV_per_atom": 6, "magnetic_order": "antiferromagnetic"}, "notes_on_the_results": {"notes": ["The remaining notes are on the crystal's structure and ground state.", "In its magnetic order, a distortion strains the crystal by up to 2.0%, which is averaged out in the structure that is given."]}, "run_times": {"this_property": ["Our DFT code, r²SCAN+rVV10 single point with density of states (12 atoms, 112 k-points, 686-point k-mesh for the density of states, spin-polarised): 99 s on 16 vCPUs (AMD EPYC)."]}}